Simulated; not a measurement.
{"formula": "Li5BiS4", "space_group": "Immm", "property": "refractive index and optical absorption", "method": {"name": "r²SCAN by independent particles, moved to HSE06's gap, without excitons, local fields, phonons or spin–orbit coupling", "program": "dft", "known_error": "In our tests on 54 crystals with direct gaps over 1.2 eV, it missed the refractive index measured below the gap by 3% on average, while Abbe numbers were about a quarter too high, and absorption near the edge was often only half the measured."}, "notes": ["If p, d or f levels of Bi form a band edge, spin–orbit coupling mixes them, which can brighten a weak or forbidden transition, though not one that parity forbids, and can shrink the spread between polarisations.", "The onsets share the error of HSE06's gap. In our tests on 56 compounds of Tl, Pb or Bi, HSE06 without spin–orbit coupling missed the measured gap by 0.5 eV on average, and was usually too wide.", "Coordinates of k are in the reciprocal axes of the conventional cell.", "The remaining notes are on the crystal's structure and ground state.", "Without spin–orbit coupling, the gap in r²SCAN of a compound of Pb, Bi or Po can be far wider than the real one, as it is in PbTe and Bi₂Te₃.", "With spin–orbit coupling a gap in r²SCAN is usually too narrow, so it needn't be nearer the real one than the gap without."], "caution": "Some of these results are doubtful; see the notes after them.", "structure": {"cell": {"a": 3.937, "b": 7.223, "c": 13.436}, "sites": [["Li", "2a", 0, 0, 0], ["Li", "8l", 0, 0.2099, 0.3214], ["Bi", "2d", 0.5, 0, 0.5], ["S", "4h", 0, 0.2732, 0.5], ["S", "4j", 0.5, 0, 0.2865]], "relaxed_in": "r²SCAN", "starting_structure": "a calculated one from the Materials Project"}, "values": {"refractive_index_at_long_wavelengths": 2.43, "electronic_permittivity": 5.93, "refractive_index_at_589_nm": 2.63, "refractive_index_at_589_nm_by_polarisation": {"along a": 2.65, "along b": 2.68, "along c": 2.58}, "birefringence_at_long_wavelengths": 0.062, "birefringence_at_589_nm": 0.101, "abbe_number": null, "onset_of_direct_absorption_at_1_per_μm_eV": 2.71, "onset_above_band_gap_eV": 0.27, "onset_of_direct_absorption_at_10_per_μm_eV": 3.69, "direct_absorption_at_589_nm_per_μm": 0, "efficiency_of_an_ideal_solar_cell_0.5_μm_thick_by_direct_absorption_percent": 7.4}, "ground_state": {"method": "r²SCAN", "program": "dft", "energy_above_hull_meV_per_atom": 53, "magnetic_order": "none"}, "notes_on_the_results": {"notes": ["Every transition is moved up by 0.34 eV, which makes the least direct gap 2.70 eV, as in HSE06. The band gap in HSE06 is 2.44 eV, and without phonons nothing is absorbed between the two.", "The transition across r²SCAN's least direct gap, at the zone-boundary point k = (0, 0.5, 0.5), is weak: its Kane energy 2|p|²/m is 0.93 eV, as a mean over polarisations (0.00 along a, 2.7 along b and 0.06 along c). The first transition at that point whose mean Kane energy is 1 eV or more lies 1.23 eV higher.", "Some polarisation reaches 1 per μm at 2.70 eV, and at 3.45 eV all of them do, a spread of 0.75 eV. By axis, it is first reached at 3.45 eV along a, 2.70 eV along b and 3.32 eV along c.", "Up to 10 eV, the mean ε₂, smoothed by 0.1 eV, has peaks of 0.76 at 2.9 eV, 16 at 4.2 eV and 5.9 at 7.2 eV.", "The mean index rises by 0.2022 from 656 to 486 nm, for an Abbe number of 8.1, which doesn't count, since the crystal absorbs at or near those wavelengths.", "Sunlight (AM1.5G) offers 7.0 mA/cm² above the band gap of 2.44 eV, of which a film 500 nm thick on a mirror, with no reflection at its front, absorbs 3.8 by direct transitions. With only the radiative loss of a perfect absorber with that gap, a film's efficiency would be 7.4%.", "Spin–orbit coupling, which is left out, narrows the least direct gap by 0.51 eV, and may move the onsets by as much. A solar cell's efficiency could be far from this one.", "The remaining notes are on the crystal's structure and ground state.", "Learned potentials relaxed some other structures of this formula and put them higher, and DFT didn't calculate them, so one may still be lower."]}, "run_times": {"this_property": ["HSE06 single point with band energies (10 atoms, 48 k-points, bands at 2 k-points): 12 s on 16 vCPUs (Intel Xeon).", "r²SCAN single point with independent-particle optics (10 atoms, 96 k-points, 48-point k-mesh for the optics, 65 bands, k·p interpolation between the k-points): 57 s on 4 vCPUs (Intel Xeon).", "r²SCAN single point with independent-particle optics (10 atoms, 96 k-points, 1 k-point for the optics, 17 empty bands): 5 s on 4 vCPUs (AMD EPYC).", "Together these used 7.3 vCPU-minutes."]}}